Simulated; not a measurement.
{"title": "F* + H* → HF(g), at an atom of a step's edge and the lower terrace's nearest (C–F and Si–H) on otherwise H-covered 4H-SiC(0001) with bilayer steps", "sort": "recombinative desorption", "process": "epitaxy on 4H-SiC from the vapour, or its doping, pretreatment or contamination", "equation": "F* + H* → HF(g)", "surface": "H-covered 4H-SiC(0001) with bilayer steps: the face that ends in Si, with a strip of the top bilayer, four zigzag chains wide, that runs along ⟨11-20⟩ and repeats every eight. The slab is two atomic layers thinner between the strips. The site is at the edge that ends in atoms with one dangling bond each. At the other edge, a top atom of Si is bonded to the lower terrace, and one of C bears two H. The terraces are far narrower than an off-axis wafer's, and only one of the polytype's two sorts of bilayer is on top. Each dangling bond bears H, except at the reacting site. The site is an atom of a step's edge and the lower terrace's nearest (C and Si), of which the first bears F and the second H. In the equation, * marks a group on the surface.", "series": [{"series": "recombinative desorption, as the reaction changes (crystal: 4H-SiC; face: (0001) with bilayer steps; cover of the other sites: H; site: an atom of a step's edge and the lower terrace's nearest)", "what_changes": "the reaction", "here": "F* + H* → HF(g), at an atom of a step's edge and the lower terrace's nearest (C–F and Si–H)"}, {"series": "recombinative desorption, as the site changes (reaction: F* + H* → HF(g); crystal: 4H-SiC; face: (0001) with bilayer steps; cover of the other sites: H)", "what_changes": "the site", "here": "at an atom of a step's edge and the lower terrace's nearest (C–F and Si–H)"}, {"series": "recombinative desorption, as the face changes (reaction: F* + H* → HF(g); crystal: 4H-SiC; cover of the other sites: H; site: an atom of a step's edge and the lower terrace's nearest)", "what_changes": "the face", "here": "(0001) with bilayer steps, at an atom of a step's edge and the lower terrace's nearest (C–F and Si–H)"}], "method": {"slab": "The slab has 6 atomic layers, and was built at the bulk's r²SCAN+rVV10 lattice constants. Its lowest two layers are held, as is the underside's ending of H. The top's reconstruction and cover were chosen, and weren't tested against others. For this record DFT relaxed all but the 96 held atoms of the slab's 224 (Si₈₀C₈₀H₆₃F), in a periodic cell of 12.30 by 21.30 Å at 90° (2.62 nm²) that is 20 Å high.", "dft": "Plane-wave PAW DFT in our DFT code, with a cutoff of 570 eV (around which the plane waves fade out), the single k-point (0.25, 0.25), Gaussian smearing of 0.02 eV and a dipole correction. Each gas is one molecule in a box, at the same cutoff. Structures were converged on r²SCAN+rVV10's own forces, to 0.03 eV/Å unless a doubt says otherwise, by our optimiser, in which a learned potential only chooses the next point. Each energy is then a single point with a search for lower electronic states, magnetic ones included. The values in HSE06-D3(BJ), rev-vdW-DF2 and RPBE are such single points on r²SCAN+rVV10's structures, and not those methods' own minima or saddles. RPBE has no dispersion term, so can put a state that dispersion binds, as it does a large adsorbed molecule, far too high.", "search": "Paths were searched with the potential PET-MAD (PET-MAD-S 1.6, learned from r²SCAN without spin), with D3(BJ) added. From 1 choice of reacting atoms it relaxed 80 poses with the bonds half made, tried to climb from 1 of them to saddles, and drove the bonds from 26 other starts, and found 1 path. One of the lowest paths was then tried in DFT. Each saddle has a negative curvature in DFT, and was followed down on both sides. A lower path, or another reaction altogether, may exist.", "zero_point_terms": "They are harmonic, from the vibrations of 12 atoms at and around the reacting bonds, with all the others held. Each is for r²SCAN+rVV10's own states, and needn't suit a method whose value is between others."}, "known_errors": ["This sort of step missed our check against measurements. Against 6 measured barriers to the desorption of H₂ from Si, Ge and diamond, and of HCl and HBr from Ge, with zero-point terms added and the lowest of our mechanisms for each, r²SCAN+rVV10 was off by 0.33 eV on average (15% of their mean size), and too high in 4. On the same structures the error was 0.34 eV (15%) in HSE06-D3(BJ), 0.43 eV (19%) in rev-vdW-DF2, 0.49 eV (21%) in RPBE. Of 8 differences over 0.3 eV between those cases, r²SCAN+rVV10 had the right sign in 8, and was off by 0.63 eV (39%) on average. Most of the references rest on desorption peaks with an assumed prefactor, and are uncertain by about 15%. The largest misses, on diamond, are each for one mechanism. ", "In 94 random steps of this kind, a second search with two to four times the tries found a path more than 0.1 eV lower, or one with no barrier, in 6, where barriers averaged 1.0 eV. Six slower ones hadn't ended, and neither search can find a mechanism that wasn't among its routes.", "On our structures, mostly of non-metals, VASP's single points repeated 133 of r²SCAN+rVV10's barriers to 0.008 eV on average (1% of their mean size), and 159 reaction energies to 0.012 eV (1%). A finer k-mesh moved such values by under 0.01 eV on average (under 1%), and by 0.17 eV at most.", "Energies are electronic ones, extrapolated to no smearing, with no zero-point, thermal or entropy terms and no spin–orbit coupling. They hold for this slab and coverage, and the slab's size wasn't varied for this case."], "reacting_bonds": {"site_and_mechanism": "the two groups join and leave", "bonds_to_form": ["F223–H224"], "bonds_to_break": ["Si50–H224"], "bonds_free_to_break_or_stay": ["C30–F223"]}, "outcome": "One saddle was found on the path.", "values": [{"quantity": "barrier", "definition": "The energy of the saddle less that of the surface before the step.", "eV": {"r²SCAN+rVV10": 2.56, "HSE06-D3(BJ)": 2.84, "rev-vdW-DF2": 2.41, "RPBE": 2.43}, "agreement": "The slab's 3 methods with dispersion span 0.43 eV, or 17% of r²SCAN+rVV10's value.", "zero_point_term_to_add_eV": {"r²SCAN+rVV10": -0.16}}, {"quantity": "reverse barrier", "definition": "The energy of the saddle less that of the path's end.", "eV": {"r²SCAN+rVV10": 0.8, "HSE06-D3(BJ)": 0.99, "rev-vdW-DF2": 0.52, "RPBE": 0.84}, "agreement": "The slab's 3 methods with dispersion span 0.47 eV, or 59% of r²SCAN+rVV10's value.", "zero_point_term_to_add_eV": {"r²SCAN+rVV10": -0.13}}, {"quantity": "reaction energy", "definition": "The energy of the products apart less that of the surface before the step. It's negative where the step releases energy. The surface after is the lowest of 2 relaxed forms.", "eV": {"r²SCAN+rVV10": 2.05, "HSE06-D3(BJ)": 2.12, "rev-vdW-DF2": 2.12, "RPBE": 1.64}, "agreement": "The slab's 3 methods with dispersion agree on the sign, and span 0.07 eV, or 3% of r²SCAN+rVV10's value. RPBE, without dispersion, has the same sign as r²SCAN+rVV10.", "zero_point_term_to_add_eV": {"r²SCAN+rVV10": -0.07}}, {"quantity": "reaction energy before anything leaves", "definition": "The energy of the path's end less that of the surface before the step.", "eV": {"r²SCAN+rVV10": 1.76, "HSE06-D3(BJ)": 1.85, "rev-vdW-DF2": 1.89, "RPBE": 1.59}, "agreement": "The slab's 3 methods with dispersion agree on the sign, and span 0.13 eV, or 7% of r²SCAN+rVV10's value. RPBE, without dispersion, has the same sign as r²SCAN+rVV10.", "zero_point_term_to_add_eV": {"r²SCAN+rVV10": -0.03}}, {"quantity": "desorption energy of what leaves", "definition": "The energy of the products apart less that of the path's end. It includes the surface's relaxation afterwards, and no barrier to it was searched for.", "eV": {"r²SCAN+rVV10": 0.29, "HSE06-D3(BJ)": 0.27, "rev-vdW-DF2": 0.23, "RPBE": 0.05}, "agreement": "The slab's 3 methods with dispersion agree on the sign, and span 0.06 eV, or 21% of r²SCAN+rVV10's value. RPBE, without dispersion, has the same sign as r²SCAN+rVV10.", "zero_point_term_to_add_eV": {"r²SCAN+rVV10": -0.04}}], "rate_constants": {"about": "log₁₀ of rates in s⁻¹ over one saddle at one site, by harmonic transition-state theory. Each takes its method's energies, and r²SCAN+rVV10's quantum vibrations of the atoms that the zero-point terms cover, with those under 50 cm⁻¹ raised to that. The spread is that of the methods with dispersion. It isn't the whole error, since tunnelling, other paths, anharmonic motion and the other atoms' entropy are left out. None is given where a barrier is too low for the theory, or from a molecule that the method binds by under 3kT. They haven't been checked against measurements, and aren't rates of growth or etching.", "tables": [{"of": "From the surface before the step over the saddle.", "rates": [{"celsius": 1100, "log10_per_second": {"r²SCAN+rVV10": 5.1, "HSE06-D3(BJ)": 4.1, "rev-vdW-DF2": 5.6, "RPBE": 5.6}, "spread_in_decades": 1.5}, {"celsius": 1350, "log10_per_second": {"r²SCAN+rVV10": 6.5, "HSE06-D3(BJ)": 5.6, "rev-vdW-DF2": 7.0, "RPBE": 6.9}, "spread_in_decades": 1.4}, {"celsius": 1600, "log10_per_second": {"r²SCAN+rVV10": 7.6, "HSE06-D3(BJ)": 6.8, "rev-vdW-DF2": 8.0, "RPBE": 7.9}, "spread_in_decades": 1.2}]}]}, "states": {"about": "All of these are r²SCAN+rVV10's, unless a key names another method. An atom's number is its place in the cell, and a bonded neighbour is any atom within about 1.3 times the sum of the covalent radii, which at a saddle can be a mere contact. Energies count from the surface before the step, with any arriving gas far away. An imaginary wavenumber is from DFT's curvature along a direction that the optimiser's model gave, so its size is a lower limit. Stiff vibrations are the harmonic ones above 1300 cm⁻¹, of the atoms around the reacting bonds alone. Bader's charges are left out where their basins were doubtful, and on a slab with covalent bonds between like atoms, where their signs can mislead. Löwdin's are on another scale, and are too positive by the electrons that their orbitals miss, as their mean shows. Atoms' moments are Hirshfeld's. A slab's gap and edges are those of the whole thin slab at its k-points, surface states and underside included, so they aren't the material's own. Those points omit Γ, so they can overstate even the slab's gap, and serve only to compare states. Where a molecule has no bound empty level, its LUMO is a state of its box. The dipole is the whole cell's, and is positive where its positive end is on top.", "in_order": [{"state": "the surface before the step", "is": "a minimum", "energy_eV": 0.0, "lengths_Å": {"F223–H224": 2.47, "Si50–H224": 1.48, "C30–F223": 1.45}, "stiff_vibrations_per_cm": [2185, 2192, 2217], "bonded_neighbours_Å": {"C30": "F223 1.45, Si15 1.89, Si14 1.89, Si46 1.90", "Si50": "H224 1.48, C85 1.88, C86 1.88, C82 1.89", "F223": "C30 1.45", "H224": "Si50 1.48"}, "loewdin_charges_e": {"C30": -0.44, "Si50": 0.97, "F223": -0.31, "H224": -0.1, "mean of all atoms": 0.04}, "gap_eV": {"r²SCAN+rVV10": 3.35, "HSE06-D3(BJ)": 3.97}, "band_edges_from_the_vacuum_eV": {"r²SCAN+rVV10": {"highest_filled": -6.0, "lowest_empty": -2.65}, "HSE06-D3(BJ)": {"highest_filled": -6.38, "lowest_empty": -2.41}}, "dipole_e_Å": -2.45}, {"state": "the path's start", "is": "a minimum", "energy_eV": 0.0, "lengths_Å": {"F223–H224": 2.47, "Si50–H224": 1.48, "C30–F223": 1.45}}, {"state": "the saddle", "is": "a saddle", "energy_eV": 2.56, "lengths_Å": {"F223–H224": 1.21, "Si50–H224": 1.72, "C30–F223": 2.16}, "angles_deg": {"Si50–H224–F223": 134, "C30–F223–H224": 130}, "imaginary_wavenumber_per_cm": 1546, "stiff_vibrations_per_cm": [2188, 2196], "bonded_neighbours_Å": {"C30": "Si14 1.84, Si15 1.85, Si46 1.85", "Si50": "H224 1.72, C85 1.87, C86 1.88, C82 1.89", "F223": "H224 1.21", "H224": "F223 1.21, Si50 1.72"}, "loewdin_charges_e": {"C30": -0.68, "Si50": 0.91, "F223": -0.42, "H224": 0.18, "mean of all atoms": 0.04}, "moments_muB": {"cell": 0.0, "C30": 0.39, "Si50": -0.21, "F223": -0.13}, "gap_eV": {"r²SCAN+rVV10": 1.06, "HSE06-D3(BJ)": 1.58}, "dipole_e_Å": -2.51}, {"state": "the path's end", "is": "a minimum", "energy_eV": 1.76, "lengths_Å": {"F223–H224": 0.94, "Si50–H224": 2.46, "C30–F223": 3.32}, "stiff_vibrations_per_cm": [2186, 2198, 3545], "bonded_neighbours_Å": {"C30": "Si46 1.84, Si14 1.85, Si15 1.85", "Si50": "C82 1.87, C86 1.87, C85 1.88", "F223": "H224 0.94", "H224": "F223 0.94"}, "loewdin_charges_e": {"C30": -0.78, "Si50": 0.85, "F223": -0.46, "H224": 0.43, "mean of all atoms": 0.04}, "moments_muB": {"cell": 0.0, "C30": 0.59, "Si50": -0.48}, "gap_eV": {"r²SCAN+rVV10": 1.54, "HSE06-D3(BJ)": 2.11}, "dipole_e_Å": -2.65}, {"state": "the surface after the step", "is": "a minimum", "stiff_vibrations_per_cm": [2176, 2184], "bonded_neighbours_Å": {"C30": "Si46 1.84, Si14 1.84, Si15 1.85", "Si50": "C82 1.88, C86 1.88, C85 1.89"}, "loewdin_charges_e": {"C30": -0.8, "Si50": 0.83, "mean of all atoms": 0.04}, "moments_muB": {"cell": 0.0, "C30": 0.57, "Si50": -0.55}, "gap_eV": {"r²SCAN+rVV10": 1.09, "HSE06-D3(BJ)": 1.58}, "band_edges_from_the_vacuum_eV": {"r²SCAN+rVV10": {"highest_filled": -5.36, "lowest_empty": -4.27}, "HSE06-D3(BJ)": {"highest_filled": -5.56, "lowest_empty": -3.98}}, "dipole_e_Å": -2.43}, {"state": "the leaving gas", "is": "a molecule of HF", "lengths_Å": {"F223–H224": 0.92}, "stiff_vibrations_per_cm": [4091], "bonded_neighbours_Å": {"F223": "H224 0.92", "H224": "F223 0.92"}, "loewdin_charges_e": {"F223": -0.46, "H224": 0.53, "mean of all atoms": 0.04}, "homo_lumo_gap_eV": {"r²SCAN+rVV10": 9.74, "HSE06-D3(BJ)": 10.74}}]}, "structures": {"about": "Positions in Å of the reacting groups and the atoms that hold them, with the vacuum along +z. The slab is periodic in its plane, so two bonded atoms may be printed a cell apart. The minima and saddles are r²SCAN+rVV10's.", "the path's start": "Si14 3.05 8.74 12.76; Si15 6.17 8.74 12.76; C30 4.61 9.59 12.12; Si46 4.61 9.75 10.23; Si50 3.07 12.44 10.22; C82 3.07 10.65 9.61; C85 1.53 13.32 9.59; C86 4.61 13.32 9.60; F223 4.61 10.92 12.72; H224 3.03 12.50 11.70", "the saddle": "Si14 3.06 8.77 12.77; Si15 6.17 8.77 12.78; C30 4.61 9.46 12.07; Si46 4.61 9.75 10.23; Si50 3.07 12.44 10.18; C82 3.07 10.64 9.61; C85 1.53 13.33 9.60; C86 4.62 13.33 9.60; F223 3.98 11.47 12.53; H224 3.33 12.25 11.87", "the path's end": "Si14 3.06 8.79 12.77; Si15 6.16 8.79 12.76; C30 4.61 9.51 12.06; Si46 4.62 9.75 10.23; Si50 3.08 12.42 10.17; C82 3.07 10.63 9.61; C85 1.54 13.32 9.61; C86 4.62 13.32 9.60; F223 3.22 12.14 13.54; H224 3.28 12.29 12.61"}, "run_times": ["relaxations with the learned potential PET-MAD and D3(BJ) (224 atoms): 55 s on 8 vCPUs (Intel Xeon).", "search for the step's paths with the learned potential PET-MAD and D3(BJ) (224 atoms): 2,000 s on 16 vCPUs (AMD EPYC).", "r²SCAN+rVV10 relaxation in our DFT code, with the learned potential PET-MAD choosing the steps, 3 runs (222 to 224 atoms): 110 to 308 s each on 16 vCPUs (AMD EPYC, Intel Xeon).", "r²SCAN+rVV10 single point in our DFT code, with a search for lower electronic states, 7 runs (222 to 224 atoms): 222 to 1,651 s each on 16 vCPUs (AMD EPYC, Intel Xeon).", "r²SCAN+rVV10 search for saddles and their ends in our DFT code, with the learned potential PET-MAD choosing the steps (224 atoms): 4,625 s on 16 vCPUs (Intel Xeon).", "r²SCAN+rVV10 relaxation of a molecule in our DFT code, with the learned potential PET-MAD choosing the steps (2 atoms): 46 s on 8 vCPUs (Intel Xeon).", "r²SCAN+rVV10 single point of a molecule in our DFT code, with a search for lower electronic states (2 atoms): 47 s on 8 vCPUs (Intel Xeon).", "rev-vdW-DF2 single point of a molecule in our DFT code, with a search for lower electronic states (2 atoms): 71 s on 8 vCPUs (Intel Xeon).", "RPBE single point of a molecule in our DFT code, with a search for lower electronic states (2 atoms): 11 s on 8 vCPUs (Intel Xeon).", "HSE06-D3(BJ) single point of a molecule in our DFT code, with a search for lower electronic states (2 atoms): 20 s on 8 vCPUs (Intel Xeon).", "rev-vdW-DF2 single point in our DFT code, with a search for lower electronic states (224 atoms): 230 s on 16 vCPUs (Intel Xeon).", "RPBE single point in our DFT code, with a search for lower electronic states (224 atoms): 97 s on 16 vCPUs (AMD EPYC).", "HSE06-D3(BJ) single point in our DFT code, with a search for lower electronic states (224 atoms): 1,361 s on 16 vCPUs (Intel Xeon).", "rev-vdW-DF2 single points on 3 structures in our DFT code, with a search for lower electronic states (224 atoms): 1,146 s on 16 vCPUs (Intel Xeon).", "RPBE single points on 3 structures in our DFT code, with a search for lower electronic states (224 atoms): 556 s on 16 vCPUs (AMD EPYC).", "HSE06-D3(BJ) single points on 3 structures in our DFT code, with a search for lower electronic states (224 atoms): 4,354 s on 16 vCPUs (Intel Xeon).", "r²SCAN+rVV10 force constants by finite differences in our DFT code, 4 runs (222 to 224 atoms): 1,750 to 11,784 s each on 16 vCPUs (AMD EPYC, Intel Xeon).", "r²SCAN+rVV10 force constants by finite differences in our DFT code (2 atoms): 58 s on 8 vCPUs (Intel Xeon)."]}